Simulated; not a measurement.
{"formula": "HfZrCo2Ir2Zn2", "space_group": "P-4m2", "property": "altermagnetism and spin splitting", "method": {"name": "r²SCAN", "program": "dft", "known_error": "Its classing of a given order agreed with a second analysis for all 137 antiferromagnets in our tests, so it is as sure as the calculated order and structure."}, "notes": ["In the calculated order, spins are opposed in half of the Co–Co pairs at 4.35 Å and in half at 4.38 Å. The real crystal's pattern can be another.", "The values leave out spin–orbit coupling.", "The remaining notes are on the crystal's structure and ground state.", "r²SCAN puts the magnetic metals Cr, Fe and Co too low in energy beside many of their compounds, so one that has been made can seem unstable, most of all where that element is among its competing phases.", "r²SCAN can give a metal moments that are too large, or that the real one lacks, and can choose the wrong order."], "values": {"is_altermagnet": false, "largest_spin_moment_within_a_sphere_μB": 1.28, "best_other_order_less_best_altermagnet_meV_per_magnetic_atom": -9.2}, "structure": {"cell": {"a": 4.402, "c": 6.12}, "sites": [["Hf", "1a", 0, 0, 0], ["Zr", "1c", 0.5, 0.5, 0.5], ["Co", "2g", 0, 0.5, 0.2481], ["Ir", "2g", 0, 0.5, 0.7521], ["Zn", "1b", 0.5, 0.5, 0], ["Zn", "1d", 0, 0, 0.5]], "relaxed_in": "r²SCAN", "starting_structure": "a calculated one from the Open Quantum Materials Database"}, "ground_state": {"method": "r²SCAN", "program": "dft", "energy_above_hull_meV_per_atom": 104, "magnetic_order": "antiferromagnetic"}, "notes_on_the_results": {"notes": ["It isn't an altermagnet, since a translation takes one spin's atoms to the other's, which makes the two spins' bands the same at every k-point. Of the orders that were searched, the best altermagnet lies 9.2 meV per Co higher. The two oppose about the same shares of the near pairs of spins, so a list of orders by those shares may show them as one."]}}